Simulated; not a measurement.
{"formula": "K4Sb3", "space_group": "Cmcm", "property": "relaxed structure and formation energy", "method": {"name": "r²SCAN+rVV10", "program": "dft"}, "notes": ["A learned potential took the relaxation's first steps, and DFT finished it. No distortion of lower symmetry was looked for, except any that an order of spins or orbitals brings, so the crystal may be unstable against one.", "The values with spin–orbit coupling rest on a further run, with no atom moved. All the others leave it out.", "The hull is built from a list of measured and predicted phases of these elements, in the same method. Most of those were relaxed by a learned potential and then loosely by DFT, which in a few left the potential's cell as it was.", "The states at the Fermi level are averaged over about 0.1 eV.", "A label such as K1 counts that element's sites, in the structure's order.", "The formation energy is relative to bcc K and rhombohedral Sb.", "Our list of phases has no other structure of this formula, so none was compared."], "structure": {"cell": {"a": 5.361, "b": 12.256, "c": 16.746}, "sites": [["K", "4a", 0, 0, 0], ["K", "4c", 0, 0.029, 0.25], ["K", "8f", 0, 0.3058, 0.1063], ["Sb", "4c", 0, 0.7338, 0.25], ["Sb", "8f", 0, 0.3923, 0.6111]], "relaxed_in": "r²SCAN+rVV10", "before_relaxation": {"source": "a guess, made by putting other elements into another crystal's structure, and relaxing or resizing it with learned potentials", "space_group": "Cmcm", "cell": {"a": 5.473, "b": 12.235, "c": 16.701}, "sites": [["K", "4a", 0, 0, 0], ["K", "4c", 0, 0.0285, 0.25], ["K", "8f", 0, 0.3022, 0.1081], ["Sb", "4c", 0, 0.7307, 0.25], ["Sb", "8f", 0, 0.3943, 0.6094]]}}, "values": {"formation_energy_eV_per_atom": -0.558, "energy_above_hull_meV_per_atom": 11, "cohesive_energy_eV_per_atom": 2.28, "band_gap_eV": 0.0, "states_at_fermi_level_per_eV_per_atom": 0.24, "unenhanced_sommerfeld_coefficient_mJ_per_K2_per_mol_of_atoms": 0.58, "density_g_per_cm3": 3.15, "volume_Å3_per_atom": 39.3, "magnetic_order": "none", "formation_energy_with_spin_orbit_eV_per_atom": -0.563, "band_gap_with_spin_orbit_eV": 0.0, "states_at_fermi_level_with_spin_orbit_per_eV_per_atom": 0.26, "dimensions_of_bonding": 3, "is_polar": false, "nearest_neighbours_Å": {"Sb–Sb": 2.79, "K–Sb": 3.52}, "neighbours": {"K1": "4 Sb at 3.52 Å and 8 K (4 at 4.00, 2 at 4.15 and 2 at 4.20 Å)", "K2": "7 Sb (1 at 3.62, 2 at 3.67 and 4 at 3.68 Å) and 8 K (2 at 4.16, 2 at 4.20 and 4 at 4.52 Å)", "K3": "6 Sb at 3.62 to 3.79 Å and 6 K at 4.00 to 4.52 Å", "Sb1": "2 Sb at 2.79 Å (113° apart) and 7 K (1 at 3.62, 2 at 3.67 and 4 at 3.71 Å)", "Sb2": "1 Sb at 2.79 Å and 8 K at 3.52 to 3.79 Å"}, "lowest_mixture_of_other_formulas": [{"formula": "K5Sb4", "space_group": "C2/m", "share_of_atoms": 0.857, "formation_energy_eV_per_atom": -0.571, "structure_is_from": "the Materials Project"}, {"formula": "K2Sb", "space_group": "Pnma", "share_of_atoms": 0.143, "formation_energy_eV_per_atom": -0.56, "structure_is_by_analogy": true}], "energy_above_that_mixture_meV_per_atom": 11}, "notes_on_the_results": {"notes": ["The relaxed crystal is itself among the listed phases, one built by analogy with a form of K₄P₃.", "No lower state came from starting with parallel or opposed spins.", "Its electrons could fill whole bands, but these overlap the next by at least 0.94 eV."], "on_the_method": {"known_error": "On compounds with a large volume per atom in our tests, it missed measured formation enthalpies by 0.06 eV per atom and volumes by 1.7% on average. Its competing phases and elements may have used any of our builds. Put on one zero, their energies agreed within 0.13 meV per atom in nine of ten, but about one magnetic run in fifty ended in another state."}}, "run_times": {"relaxation_and_ground_state": ["The learned potential PET-MAD, first guess at the structure, which DFT may not use (14 atoms): 14 s on 4 vCPUs (AMD EPYC).", "r²SCAN+rVV10 single point (14 atoms, 24 k-points, spin-polarised): 42 s on 4 vCPUs (Intel Xeon).", "r²SCAN+rVV10 single point, 9 runs (light settings): from 6 s (14 atoms, 80 k-points) to 55 s (14 atoms, 80 k-points, spin-polarised) on 16 vCPUs, summing to 3.6 min.", "r²SCAN+rVV10 relaxation, 2 runs (14 atoms): 24 s (80 k-points, 6 steps) and 27 s (160 k-points, 2 steps) on 16 vCPUs (Intel Xeon).", "r²SCAN+rVV10 single point with band energies (14 atoms, 96 k-points, bands at 89 k-points): 28 s on 16 vCPUs (Intel Xeon).", "r²SCAN+rVV10 single point with density of states (14 atoms, 54 k-points, 432-point k-mesh for the density of states): 23 s on 16 vCPUs (Intel Xeon).", "r²SCAN+rVV10+SOC single point with density of states (14 atoms, 54 k-points, 432-point k-mesh for the density of states): 81 s on 16 vCPUs (Intel Xeon).", "Together these used 1.8 vCPU-hours."]}}